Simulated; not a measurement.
{"formula": "La2Pt3Al5", "space_group": "Cmc2_1", "property": "orbital make-up of the electronic states", "method": {"name": "r²SCAN, with Löwdin's projections of the states", "program": "our DFT code", "known_error": "In our tests on 61 crystals, our DFT code and VASP agreed within 0.05 eV on a centre and 1 point on a share nine times in ten, but another choice of orbitals often changes a share by 10 to 60% of itself, and typically moves a centre by 0.1 eV, or by 0.3 for an early metal's d and 0.7 for a metal's p."}, "notes": ["Our DFT code projects the states on free atoms' orbitals, made orthogonal by Löwdin's method, and our own script averages over energy, so counts and shares are approximate.", "A shell's centre is the mean energy of the middle 80% of its filled states, over all its element's atoms, and its marks are the means around their 10% and 90% points. Its count includes its share of the bonds, so a formally empty shell has one too.", "Energies are from the Fermi level, and states are counted down to −12 eV, or −17 for La 5d and Al 3p. A shell may have gaps between its marks, so its centre is a mean and needn't be a level. Weight in a distant band can pull a mark far out, and the centre too.", "Densities of states are of both spins, and are converged to about 5%, except beside narrow peaks and in dips. Those at the Fermi level are averaged over about 0.1 eV, so beside a steep edge they take in its tail.", "The rest of the states lies in shells that aren't named, such as most elements' outer s, or in no orbital, as between the atoms. Most metals' empty p shells aren't projected on, so their neighbours' counts and shares take in part of that weight.", "The d shell of La is wide enough to take in part of the neighbours' states, so its weight in the filled states and at the Fermi level can be too high.", "The f shell of La is empty in the free atom, so its count is mixed in from other states, and its weight in the filled states and at the Fermi level depends much on the projection.", "These states are calculated without spin–orbit coupling, which would split Pt 5d."], "caution": "The crystal's structure or ground state is in some doubt; see the notes after the results.", "values": {"filled_shells": {"La 5d": {"electrons_per_atom": 2.4, "centre_eV": -2.78, "lower_mark_eV": -6.4, "upper_mark_eV": -0.4}, "La 4f": {"electrons_per_atom": 0.2, "centre_eV": -2.08, "lower_mark_eV": -4.7, "upper_mark_eV": -0.2}, "Pt 5d": {"electrons_per_atom": 9.0, "centre_eV": -3.87, "lower_mark_eV": -5.2, "upper_mark_eV": -2.4}, "Al 3p": {"electrons_per_atom": 2.1, "centre_eV": -3.25, "lower_mark_eV": -8.0, "upper_mark_eV": -0.5}}, "states_at_the_fermi_level_per_eV_per_atom": 0.53, "mean_states_per_eV_per_atom_in_ranges_from_the_fermi_level": {"−1.5 to 0 eV": 0.53, "−0.3 to 0 eV": 0.46, "0 to 0.3 eV": 0.47, "0 to 1.5 eV": 0.33}, "shares_at_the_fermi_level_percent": {"Al 3p": 43, "La 5d": 28, "Pt 5d": 11, "La 4f": 4, "the rest": 14}, "states_at_the_fermi_level_per_eV_per_atom_of_its_element": {"La 5d": 0.75, "La 4f": 0.1, "Pt 5d": 0.2, "Al 3p": 0.46}}, "structure": {"cell": {"a": 4.373, "b": 25.729, "c": 6.89}, "sites": [["La", "4a", 0, 0.0196, 0], ["La", "4a", 0, 0.3238, 0.0365], ["Pt", "4a", 0, 0.1089, 0.7478], ["Pt", "4a", 0, 0.2735, 0.5545], ["Pt", "4a", 0, 0.4443, 0.7861], ["Al", "4a", 0, 0.1029, 0.3595], ["Al", "4a", 0, 0.2066, 0.8584], ["Al", "4a", 0, 0.2125, 0.2493], ["Al", "4a", 0, 0.3717, 0.5097], ["Al", "4a", 0, 0.4414, 0.164]], "relaxed_in": "r²SCAN", "starting_structure": "a calculated one from the Alexandria database"}, "ground_state": {"method": "r²SCAN", "program": "our DFT code", "energy_above_hull_meV_per_atom": 76, "magnetic_order": "none"}, "notes_on_the_results": {"notes": ["Within 1.5 eV of the Fermi level the density of states, per eV and atom and averaged over about 0.1 eV, is highest (0.59) at −0.80 eV. It stays above half of that from −1.58 to +0.93 eV, which reaches beyond those 1.5 eV. Within 1.5 eV of the Fermi level it is lowest (0.098) at +1.45 eV.", "The remaining notes are on the crystal's structure and ground state.", "Another structure of this formula, one built by analogy with a form of La₂Zn₃Al₅, in space group Ibam, lies 59 meV per atom below the crystal."]}, "run_times": {"this_property": ["Our DFT code, r²SCAN single point with density of states (20 atoms, 320 k-points, 2,250-point k-mesh for the density of states): 5.4 min on 16 vCPUs (Intel Xeon)."]}}